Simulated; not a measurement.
{"formula": "CaNiF4", "space_group": "C2/c", "property": "band gap", "method": {"name": "HSE06, without phonons or spin–orbit coupling", "program": "dft", "known_error": "In our tests on 44 magnetic insulators of 3d metals, HSE06 missed the measured gap, mostly an edge of absorption, by 0.7 eV on average, and was usually too wide."}, "notes": ["Whether the gap is direct is judged in the zone of the magnetic cell, which is twice as large as the crystal's primitive cell and folds its bands.", "Excitations within a partly filled d shell can absorb light far below this gap.", "The remaining notes are on the crystal's structure and ground state.", "r²SCAN+U can choose the wrong magnetic order, or give one to a crystal that really has none."], "structure": {"cell": {"a": 11.335, "b": 5.244, "c": 5.328, "beta": 112.24}, "sites": [["Ca", "4e", 0, 0.2404, 0.25], ["Ni", "4c", 0.25, 0.25, 0], ["F", "8f", 0.1068, 0.4321, 0.0047], ["F", "8f", 0.1486, 0.0441, 0.6514]], "relaxed_in": "r²SCAN+U (U = 2.4 eV on Ni)", "starting_structure": "a calculated one from the Alexandria database"}, "values": {"band_gap_eV": 5.79, "gap_type": "direct", "least_direct_gap_eV": 5.79, "sizes_of_the_largest_moments_within_atomic_spheres_μB": {"Ni": 1.73}}, "ground_state": {"method": "r²SCAN+U", "program": "dft", "energy_above_hull_meV_per_atom": 73, "band_gap_eV": 4.63, "magnetic_order": "antiferromagnetic"}, "run_times": {"this_property": ["HSE06 single point with band energies (24 atoms, 18 k-points, bands at 9 k-points, spin-polarised): 41 s on 16 vCPUs (AMD EPYC)."]}}